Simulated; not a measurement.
{"formula": "NbMoCr4", "space_group": "F-43m", "property": "electric field gradients and quadrupole couplings", "method": {"name": "r²SCAN", "program": "dft", "known_error": "In our tests on 74 crystals, none a known magnet or with a U, 83 quadrupole couplings lay typically 10% from the measured ones, but small ones can be far off, and in four salts with nearly degenerate d orbitals Fe's Mössbauer splittings were mostly 1.6 to 3 times too large."}, "notes": ["The gradients are for atoms at rest. Vzz is the tensor's principal value of largest size. A coupling is the size of eQVzz/h, for the isotope's tabulated quadrupole moment Q (Stone, IAEA, INDC(NDS)-0833, 2021).", "The gradients are those of the magnetic state, whose order, uneven filling of the orbitals or slight distortion can give a site a gradient or an asymmetry that the structure's symmetry forbids. Where it makes a site's atoms differ, the largest is given. An NQR line leaves out the hyperfine field of that order, which would split it.", "The remaining notes are on the crystal's structure and ground state.", "r²SCAN puts the magnetic metals Cr, Fe and Co too low in energy beside many of their compounds, so one that has been made can seem unstable, most of all where that element is among its competing phases."], "caution": "The crystal's structure or ground state is in some doubt; see the notes after the results.", "structure": {"cell": {"a": 6.843}, "sites": [["Nb", "4a", 0, 0, 0], ["Mo", "4c", 0.25, 0.25, 0.25], ["Cr", "16e", 0.6249, 0.6249, 0.6249]], "relaxed_in": "r²SCAN", "starting_structure": "a calculated one from the Alexandria database"}, "values": {"sites": {"Nb": {"Vzz_1e21_V_per_m2": 0.0}, "Mo": {"Vzz_1e21_V_per_m2": 0.0}, "Cr": {"Vzz_1e21_V_per_m2": -2.1, "asymmetry": 0.0, "Vzz_axis": "along ⟨111⟩", "isotope": "53Cr", "quadrupole_coupling_size_MHz": 7.6, "highest_NQR_line_MHz": 3.8}}}, "ground_state": {"method": "r²SCAN", "program": "dft", "energy_above_hull_meV_per_atom": 282, "magnetic_order": "ferromagnetic", "kind_of_order_is_decided_in_this_method": false}, "notes_on_the_results": {"notes": ["Among the atoms of Cr, Vzz lies along 4 different directions.", "By Löwdin's projections, Cr's d orbitals hold 5.21 electrons, and dxy + dx²−y² − (dxz + dyz)/2 − dz² is −0.10, with z along the axis of Vzz. These counts move charge from anions to cations, so they compare only between sites with like neighbours, and to about 0.03 electron. A positive imbalance makes Vzz more positive, but uneven p orbitals, which aren't counted, often outweigh it.", "The remaining notes are on the crystal's structure and ground state.", "The magnetic order is undecided, since the lowest states are too close to rank with confidence. DFT often gives a metal weak moments that the real one lacks, so this one's may not be real."]}, "run_times": {"this_property": ["r²SCAN single point with electric field gradients (6 atoms, 17×17×17 k-mesh, spin-polarised): 23 s on 16 vCPUs (AMD EPYC).", "r²SCAN single point with electric field gradients (6 atoms, 13×13×13 k-mesh, spin-polarised): 97 s on 4 vCPUs (Intel Xeon).", "r²SCAN single point (6 atoms, 10×10×10 k-mesh, spin-polarised): 59 s on 4 vCPUs (Intel Xeon).", "Together these used 17 vCPU-minutes."]}}